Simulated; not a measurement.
{"formula": "CsCeTe2", "space_group": "R-3m", "property": "refractive index and optical absorption", "method": {"name": "r²SCAN+rVV10 by independent particles, moved to HSE06's gap, without excitons, local fields, phonons or spin–orbit coupling", "program": "dft", "known_error": "We have no test on magnets, and in our tests on 54 other crystals with direct gaps over 1.2 eV, it missed the refractive index measured below the gap by 3% on average."}, "notes": ["Spin–orbit coupling, which is left out, splits a partly filled f shell, and may change the gap and this spectrum markedly.", "The onsets share the error of HSE06's gap. We have no test on such magnets, and in our tests on 44 magnetic insulators of 3d metals HSE06 missed the measured gap by 0.7 eV on average.", "The remaining notes are on the crystal's structure and ground state.", "Two compounds that might be among its lowest competing phases, Cs₃Ce₁₁Te₁₈ (structure by analogy, space group C2/m, with 32 atoms in its primitive cell) and CsCe₃Te₅ (structure by analogy, space group Pnma, with 36 atoms in its primitive cell), went uncalculated, so the energy above the hull may be too low.", "r²SCAN leaves the 4f electron of trivalent Ce at the Fermi level, which can make an insulator a metal. A partly filled 4f shell has several states in r²SCAN, and a calculation can end in one that is up to 0.1 eV per atom above the lowest.", "r²SCAN+rVV10 can choose the wrong magnetic order, or give one to a crystal that really has none."], "caution": "Some of these results are doubtful; see the notes after them.", "values": {"refractive_index_at_long_wavelengths": 2.26, "electronic_permittivity": 5.12, "refractive_index_at_589_nm": 2.4, "refractive_index_at_589_nm_by_polarisation": {"across c": 2.45, "along c": 2.31}, "birefringence_at_long_wavelengths": 0.097, "birefringence_at_589_nm": 0.138, "abbe_number": null, "onset_of_direct_absorption_at_1_per_μm_eV": 3.43, "onset_above_band_gap_eV": 1.2, "onset_of_direct_absorption_at_10_per_μm_eV": 3.6, "direct_absorption_at_589_nm_per_μm": 0, "efficiency_of_an_ideal_solar_cell_0.5_μm_thick_by_direct_absorption_percent": 6.1}, "structure": {"cell": {"a": 4.689, "c": 26.539}, "sites": [["Cs", "3a", 0, 0, 0], ["Ce", "3b", 0, 0, 0.5], ["Te", "6c", 0, 0, 0.2323]], "relaxed_in": "r²SCAN+rVV10", "starting_structure": "a calculated one from the Alexandria database"}, "ground_state": {"method": "r²SCAN+rVV10", "program": "dft", "energy_above_hull_meV_per_atom": 0, "magnetic_order": "antiferromagnetic"}, "notes_on_the_results": {"notes": ["Every transition is moved up by 1.33 eV, which makes the least direct gap 2.34 eV, as in HSE06. The band gap in HSE06 is 2.23 eV, and without phonons nothing is absorbed between the two.", "The transition across r²SCAN+rVV10's least direct gap is forbidden or nearly so: its Kane energy 2|p|²/m is under 0.01 eV. The first transition at that point whose mean Kane energy is 1 eV or more lies 2.94 eV higher.", "Direct absorption that is under 1 per μm, but can still matter in a thick piece, begins at the least direct gap of 2.34 eV.", "Some polarisation reaches 1 per μm at 2.43 eV, but from 2.47 to 2.88 eV none does, and only at 3.46 eV do they all. By axis, it is first reached at 3.11 eV across c and 3.46 eV along c. In between, the strongest absorption falls back to 0.37 per μm, at 2.58 eV.", "Up to 9 eV, the mean ε₂, smoothed by 0.1 eV, has peaks of 8.1 at 4.4 eV and 7.9 at 7.0 eV.", "The mean index rises by 0.1109 from 656 to 486 nm, for an Abbe number of 12.7, which doesn't count, since the crystal absorbs at or near those wavelengths.", "Sunlight (AM1.5G) offers 10.1 mA/cm² above the band gap of 2.23 eV, of which a film 500 nm thick on a mirror, with no reflection at its front, absorbs 3.5 by direct transitions. With only the radiative loss of a perfect absorber with that gap, a film's efficiency would be 6.1%. That is as uncertain as the absorption near the edge.", "The shift exceeds the gap that it corrects, so the strength of the absorption near the edge is uncertain. Where that absorption is strong, the index is uncertain too, even at long wavelengths. In a magnet one shift for all transitions is crude, and those within an ion's own shell, which colour many such crystals, are missing. If p, d or f levels of Te form a band edge, spin–orbit coupling mixes them, which can brighten a weak or forbidden transition, though not one that parity forbids, and can shrink the spread between polarisations. r²SCAN+rVV10 misplaces the f levels of Ce, so the transitions from or to them are unreliable.", "The order of its spins splits polarisations that the given structure makes alike, so the spread of the onsets is unsure, and the birefringence may owe something to that order.", "A weaker band lies below the main absorption, and the onset at 1 per μm may be either's.", "The remaining notes are on the crystal's structure and ground state.", "Beside the open 4f shell of trivalent Ce, the gap in r²SCAN+rVV10 usually opens at the 4f levels, and one of this size was typically a third of HSE06's in our tests."]}, "run_times": {"this_property": ["HSE06 single point with band energies, 2 runs (8 atoms, 25 k-points, bands at 5 k-points, spin-polarised): 4.7 to 5.9 min each on 16 vCPUs (Intel Xeon).", "PBEsol+U single point, 2 runs (8 atoms, 9 k-points, spin-polarised): 11 to 98 s each on 4 vCPUs (Intel Xeon).", "PBEsol+U search for the lowest filling of the orbitals (8 atoms, 9 k-points, spin-polarised, light settings): 63 s on 4 vCPUs (Intel Xeon).", "r²SCAN+rVV10 single point with independent-particle optics, 2 runs (8 atoms, 135 k-points, spin-polarised): 30 s (1 k-point for the optics, 39 empty bands) and 8.1 min (81 empty bands, k·p interpolation between the k-points) on 16 vCPUs.", "Together these used 5.3 vCPU-hours."]}}